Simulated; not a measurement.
{"formula": "ZrMoGe", "space_group": "Pnma", "property": "vacancy", "of": {"defect": "Mo vacancy", "charge": 0}, "method": {"name": "r²SCAN supercell, relaxed in a fixed cell", "program": "dft", "known_error": "In 25 pure metals the vacancy's energy was 0.3 eV from the measured one on average and up to 1.1 eV off; no alloy or metallic compound was checked, and of magnetic compounds only two oxides, whose O vacancies were 0.3 and 0.9 eV too high."}, "notes": ["It is in a supercell of 48 atoms that repeats every 10.0 Å.", "In the compound the chemical potential of Mo is at most its element's, and wherever it is lower, the vacancy costs less by as much."], "values": {"formation_energy_with_its_atom_put_in_its_element_eV": 1.69, "the_same_with_no_atom_moved_eV": 1.93, "element_as": "bcc Mo (space group Im-3m)", "change_of_net_moment_muB": 0.0}, "structure": {"cell": {"a": 7.028, "b": 3.574, "c": 8.343}, "sites": [["Zr", "4c", 0.0485, 0.25, 0.1676], ["Mo", "4c", 0.1277, 0.25, 0.5598], ["Ge", "4c", 0.2509, 0.25, 0.8615]], "relaxed_in": "r²SCAN", "starting_structure": "a calculated one from the Materials Project"}, "ground_state": {"method": "r²SCAN", "program": "dft", "energy_above_hull_meV_per_atom": 0, "magnetic_order": "none"}, "notes_on_the_results": {"notes": ["Relaxing moves the nearest atoms: 4 Ge by 0.02 to 0.15 Å inwards; 2 Mo by 0.04 Å outwards; 2 Zr by 0.01 Å outwards.", "A learned potential (PET-OMat) gave DFT its first guess, and found no other low minimum by pushing the atoms around this vacancy."]}, "run_times": {"this_property": ["The learned potential PET-OMat, relaxations of a supercell with a vacancy (47 atoms, 1 defect position): 19 s on 16 vCPUs (Intel Xeon).", "r²SCAN relaxation in a fixed cell, 2 runs (16 k-points): 40 s (48 atoms, 5 steps) and 56 s (47 atoms, 4 steps) on 16 vCPUs (Intel Xeon).", "r²SCAN single point, 4 runs (47 atoms): from 23 s (16 k-points) to 2.5 min (192 k-points) on 16 vCPUs, summing to 4.9 min.", "r²SCAN single point, 2 runs (12 atoms): 9 s (64 k-points) and 30 s (768 k-points) on 4 vCPUs.", "Together these used 1.9 vCPU-hours.", "Its runs, timed or not, include those on the perfect crystal, but not any shared ones behind its element's energy."]}}